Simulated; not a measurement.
{"formula": "ZnO", "space_group": "Fm-3m", "property": "effective masses", "method": {"name": "r²SCAN without spin–orbit coupling or phonons, as the bare bands' conductivity masses, averaged over each edge's carriers at 300 K", "program": "The DFT code and BoltzTraP2 26.3.1"}, "notes": ["The distance to the next band is the least at one k-point, among the states within 0.1 eV of the edge.", "The remaining notes are on the crystal's structure and ground state.", "A real form can lie above another if it is made at high pressure or temperature. DFT can also misrank two forms, as r²SCAN puts rutile above anatase, and hcp Co above bcc.", "The gap of an oxide of Zn, Cd, In or tetravalent Sn in r²SCAN is often half the real one."], "caution": "Some of these results are doubtful; see the notes after them.", "values": {"electron_mass_mₑ": 0.22, "electron_density_of_states_mass_mₑ": 0.22, "effective_density_of_conduction_states_at_300_K_per_cm3": 2.6e+18, "conduction_bottom_at": "Γ", "distance_to_the_next_conduction_band_eV": "over 5", "hole_mass_mₑ": 0.95, "hole_density_of_states_mass_mₑ": 9.1, "effective_density_of_valence_states_at_300_K_per_cm3": 6.8e+20, "valence_top_at": "L", "distance_to_the_next_valence_band_eV": 0.0}, "measured": ["Measured on ZnO (P63mc): electron mass 0.28 m_e (density-of-states).", "Measured on ZnO (P63mc): electron mass 0.3 m_e.", "Measured on ZnO (wurtzite, P63mc): hole mass 0.59 m_e (single value).", "Measured on ZnO (P63mc): hole mass 0.59 m_e (overall value)."], "structure": {"cell": {"a": 4.267}, "sites": [["Zn", "4a", 0, 0, 0], ["O", "4b", 0.5, 0.5, 0.5]], "relaxed_in": "r²SCAN", "starting_structure": "a calculated one from the Materials Project"}, "ground_state": {"method": "r²SCAN", "program": "dft", "energy_above_hull_meV_per_atom": 103, "magnetic_order": "none"}, "notes_on_the_results": {"notes": ["Electrons, whose edge lies at Γ: 0.22 mₑ in all directions. Their density-of-states mass, with all bands and valleys, is 0.22 mₑ. At the edge's own wavevector, the next band lies 17.26 eV higher. Among the states within 0.1 eV of the edge, that vertical distance falls to about 16.49 eV.", "Two bands meet at the valence top.", "The gap of these bands, 1.57 eV, is well under HSE06's with spin–orbit coupling, 2.73, so a light band's mass is probably too light.", "The remaining notes are on the crystal's structure and ground state.", "The crystal lies 103 meV per atom above another structure of this formula, a measured one (COD 2300450) in space group P6_3mc."], "on_the_method": {"known_error": "These bands' gap is far from HSE06's, which our tests don't cover, and a light band's mass can then be off by a factor of two or more."}}, "run_times": {"this_property": ["r²SCAN single point with band energies, 6 runs (2 atoms, 432 k-points): from 1 s (bands at 104 k-points) to 3 s (bands at 320 k-points) on 4 vCPUs, summing to 9 s.", "BoltzTraP2, band interpolation and Boltzmann transport (2 atoms, 3 bands, 649 irreducible k-points): 1.8 min on 4 vCPUs (Intel Xeon).", "Together these used 7.7 vCPU-minutes."]}}